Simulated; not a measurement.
{"formula": "Ca2AuZn5", "space_group": "Cmcm", "property": "orbital make-up of the electronic states", "method": {"name": "r²SCAN, with Löwdin's projections of the states", "program": "our DFT code", "known_error": "In our tests on 61 crystals, our DFT code and VASP agreed within 0.05 eV on a centre and 1 point on a share nine times in ten, but another choice of orbitals often changes a share by 10 to 60% of itself, and typically moves a centre by 0.1 eV, or by 0.3 for an early metal's d and 0.7 for a metal's p."}, "notes": ["Our DFT code projects the states on free atoms' orbitals, made orthogonal by Löwdin's method, and our own script averages over energy, so counts and shares are approximate.", "A shell's centre is the mean energy of the middle 80% of its filled states, over all its element's atoms, and its marks are the means around their 10% and 90% points. Its count includes its share of the bonds, so a formally empty shell has one too.", "In our tests against measurement (in arXiv:1505.05245 and arXiv:2007.11150), r²SCAN put the d states of Zn and Cd 1.6 to 3.2 eV too high.", "Energies are from the Fermi level, and states are counted down to −12 eV, or −17 for Zn 3d. A shell may have gaps between its marks, so its centre is a mean and needn't be a level. Weight in a distant band can pull a mark far out, and the centre too.", "Densities of states are of both spins, and are converged to about 5%, except beside narrow peaks and in dips. Those at the Fermi level are averaged over about 0.1 eV, so beside a steep edge they take in its tail.", "The empty d shell of Ca is projected on for the shares, and not for the counts.", "The d shell of Ca is wide enough to take in part of the neighbours' states, so its weight at the Fermi level can be too high.", "These states are calculated without spin–orbit coupling, which would split Au 5d."], "caution": "Some of these results are doubtful; see the notes after them.", "structure": {"cell": {"a": 4.322, "b": 16.119, "c": 9.009}, "sites": [["Ca", "4a", 0, 0, 0], ["Ca", "4c", 0, 0.1967, 0.25], ["Au", "4c", 0, 0.556, 0.25], ["Zn", "4c", 0, 0.3956, 0.25], ["Zn", "8f", 0, 0.1846, 0.6118], ["Zn", "8f", 0, 0.344, 0.5188]], "relaxed_in": "r²SCAN", "starting_structure": "a calculated one from the Alexandria database"}, "values": {"filled_shells": {"Au 5d": {"electrons_per_atom": 9.8, "centre_eV": -4.72, "lower_mark_eV": -5.5, "upper_mark_eV": -4.2}, "Zn 3d": {"electrons_per_atom": 10.0, "centre_eV": -7.49, "lower_mark_eV": -8.0, "upper_mark_eV": -7.0}}, "states_at_the_fermi_level_per_eV_per_atom": 0.43, "mean_states_per_eV_per_atom_in_ranges_from_the_fermi_level": {"−1.5 to 0 eV": 0.37, "−0.3 to 0 eV": 0.44, "0 to 0.3 eV": 0.45, "0 to 1.5 eV": 0.42}, "shares_at_the_fermi_level_percent": {"Ca 3d": 35, "Au 5d": 1, "Zn 3d": 1, "the rest": 63}, "states_at_the_fermi_level_per_eV_per_atom_of_its_element": {"Ca 3d": 0.59, "Au 5d": 0.047, "Zn 3d": 0.006}}, "ground_state": {"method": "r²SCAN", "program": "our DFT code", "energy_above_hull_meV_per_atom": 28, "magnetic_order": "none"}, "notes_on_the_results": {"notes": ["Within 1.5 eV of the Fermi level the density of states, per eV and atom and averaged over about 0.1 eV, is highest (0.46) at +0.25 eV. Within 1.5 eV of the Fermi level it is lowest (0.28) at −1.20 eV.", "The rest of the states lies in shells that aren't named, such as most elements' outer s, or in no orbital, as between the atoms. At the Fermi level it is so large that the named shells are a poor description. Most metals' empty p shells aren't projected on, so their neighbours' counts and shares take in part of that weight."]}, "run_times": {"this_property": ["Our DFT code, r²SCAN single point with density of states, 2 runs (16 atoms, 324 k-points, 2,048-point k-mesh for the density of states): 77 to 94 s each on 16 vCPUs (AMD EPYC).", "Of these, the runs added for the analysis of the shells (methods run: r²SCAN) used 25 vCPU-minutes.", "Of these, the runs added for the analysis of the Fermi level (methods run: r²SCAN) used 21 vCPU-minutes.", "A calculation may also rest on runs that weren't added for it."]}}